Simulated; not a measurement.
{"formula": "Ba3La2(CO3)5F2", "space_group": "C2/m", "property": "orbital make-up of the electronic states", "method": {"name": "r²SCAN, with Löwdin's projections of the states", "program": "our DFT code", "known_error": "In our tests on 61 crystals, our DFT code and VASP agreed within 0.05 eV on a centre and 1 point on a share nine times in ten, but another choice of orbitals often changes a share by 10 to 60% of itself, and typically moves a centre by 0.1 eV, or by 0.3 for an early metal's d and 0.7 for a metal's p."}, "notes": ["Our DFT code projects the states on free atoms' orbitals, made orthogonal by Löwdin's method, and our own script averages over energy, so counts and shares are approximate.", "A shell's centre is the mean energy of the middle 80% of its filled states, over all its element's atoms, and its marks are the means around their 10% and 90% points. Its count includes its share of the bonds, so a formally empty shell has one too.", "What a shell has below the lowest energy that is counted, as in the 2s bands of N, O and F, is left out, so its count can be short.", "Energies are from the valence-band top, and states are counted down to −12 eV, or −17 for Ba 5p. A shell may have gaps between its marks, so its centre is a mean and needn't be a level. Weight in a distant band can pull a mark far out, and the centre too.", "The shares of the highest filled and the lowest empty state are means over any states that are degenerate with them. Those within 0.3 eV can differ, since a flatter band nearby can outweigh that state.", "The rest of the states lies in shells that aren't named, such as most elements' outer s, or in no orbital, as between the atoms. Most metals' empty p shells aren't projected on, so their neighbours' counts and shares take in part of that weight.", "The empty d shell of Ba is projected on for the shares, and not for the counts.", "The d shells of Ba and La are wide enough to take in part of the neighbours' states, so their weight in the filled states can be too high.", "The f shell of La is empty in the free atom, so its count is mixed in from other states, and its weight in the filled states depends much on the projection.", "r²SCAN puts the empty f levels of La too low, so their share of the lowest empty states can be too high.", "These states are calculated without spin–orbit coupling, which would split Ba 5p.", "The remaining notes are on the crystal's structure and ground state.", "The gap in r²SCAN is typically 20 to 30% too narrow, by our tests."], "structure": {"cell": {"a": 21.49, "b": 5.106, "c": 13.275, "beta": 94.81}, "sites": [["Ba", "2a", 0, 0, 0], ["Ba", "2d", 0, 0.5, 0.5], ["Ba", "4i", 0.1862, 0, 0.5954], ["Ba", "4i", 0.3075, 0, 0.8995], ["La", "4i", 0.1001, 0, 0.3155], ["La", "4i", 0.3948, 0, 0.2121], ["C", "4i", 0.0414, 0, 0.6996], ["C", "4i", 0.1503, 0, 0.9612], ["C", "4i", 0.254, 0, 0.2244], ["C", "4i", 0.3391, 0, 0.5969], ["C", "4i", 0.4516, 0, 0.8545], ["O", "4i", 0.0993, 0, 0.7336], ["O", "4i", 0.1943, 0, 0.2194], ["O", "4i", 0.2058, 0, 0.0036], ["O", "4i", 0.3974, 0, 0.6305], ["O", "4i", 0.4905, 0, 0.1131], ["O", "8j", 0.0125, 0.2182, 0.6858], ["O", "8j", 0.0779, 0.2817, 0.1584], ["O", "8j", 0.1211, 0.2178, 0.9426], ["O", "8j", 0.1895, 0.2808, 0.4167], ["O", "8j", 0.2153, 0.2832, 0.7754], ["F", "4i", 0.073, 0, 0.4861], ["F", "4i", 0.3747, 0, 0.388]], "relaxed_in": "r²SCAN", "starting_structure": "a measured one from the Crystallography Open Database"}, "values": {"filled_shells": {"Ba 5p": {"electrons_per_atom": 6.0, "centre_eV": -10.82, "lower_mark_eV": -11.1, "upper_mark_eV": -9.5}, "La 5d": {"electrons_per_atom": 1.1, "centre_eV": -4.05, "lower_mark_eV": -7.5, "upper_mark_eV": -1.5}, "La 4f": {"electrons_per_atom": 0.2, "centre_eV": -2.7, "lower_mark_eV": -6.6, "upper_mark_eV": -0.9}, "C 2p": {"electrons_per_atom": 1.4, "centre_eV": -6.16, "lower_mark_eV": -6.7, "upper_mark_eV": -5.6}, "O 2p": {"electrons_per_atom": 4.8, "centre_eV": -3.35, "lower_mark_eV": -7.2, "upper_mark_eV": -1.1}, "F 2p": {"electrons_per_atom": 5.7, "centre_eV": -3.15, "lower_mark_eV": -3.5, "upper_mark_eV": -2.5}}, "shares_within_0.3_eV_of_the_valence_band_top_percent": {"O 2p": 98, "Ba 5d": 1, "the rest": 1}, "shares_within_0.3_eV_of_the_conduction_band_bottom_percent": {"La 4f": 95, "La 5d": 1, "C 2p": 1, "O 2p": 1, "Ba 5d": 1, "the rest": 1}, "shares_of_the_highest_filled_state_percent": {"O 2p": 99, "the rest": 1}, "shares_of_the_lowest_empty_state_percent": {"La 4f": 81, "Ba 5d": 9, "C 2p": 3, "O 2p": 3, "the rest": 3}}, "ground_state": {"method": "r²SCAN", "program": "our DFT code", "energy_above_hull_meV_per_atom": 0, "magnetic_order": "none"}, "notes_on_the_results": {"notes": ["The highest energy at which Ba 5p holds most of the states is −10.55 eV, and the next band begins 1.75 eV above that."]}, "run_times": {"this_property": ["Our DFT code, r²SCAN single point with density of states, 2 runs (54 atoms, 75 k-points, 605-point k-mesh for the density of states): 8.4 min each on 16 vCPUs (AMD EPYC).", "Of these, the runs added for the analysis of the shells (methods run: r²SCAN) used 2.2 vCPU-hours.", "Of these, the runs added for the analysis of the band edges (methods run: r²SCAN) used 2.2 vCPU-hours.", "A calculation may also rest on runs that weren't added for it."]}}